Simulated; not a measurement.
{"formula": "Sc2NiPtC", "space_group": "P4/mmm", "property": "relaxed structure and formation energy", "method": {"name": "r²SCAN", "program": "our DFT code", "known_error": "On alloys and other crystals with few anions or none in our tests, it missed measured formation enthalpies by 0.05 eV per atom and volumes by 1.5% on average. Its competing phases and elements may have used any of our builds. Put on one zero, their energies agreed within 0.13 meV per atom in nine of ten, but about one magnetic run in fifty ended in another state."}, "notes": ["A learned potential took the relaxation's first steps, and DFT finished it. No distortion of lower symmetry was looked for, except any that an order of spins or orbitals brings, so the crystal may be unstable against one.", "The values with spin–orbit coupling rest on a further run, with no atom moved. All the others leave it out. In our tests on six compounds, our DFT code and VASP differed by 0.01 eV per atom on average in the coupling's effect on the formation energy.", "The hull is built from a list of measured and predicted phases of these elements, in the same method. Most of those were relaxed by a learned potential and then loosely by DFT, which in a few left the potential's cell as it was.", "In our tests the cohesive energies of 22 transition metals missed by 0.4 eV per atom on average, and a compound carries its elements' errors in proportion.", "The states at the Fermi level are averaged over about 0.1 eV.", "Our list of phases has no other structure of this formula, so none was compared."], "structure": {"cell": {"a": 4.556, "c": 3.585}, "sites": [["Sc", "2e", 0, 0.5, 0.5], ["Ni", "1a", 0, 0, 0], ["Pt", "1c", 0.5, 0.5, 0], ["C", "1b", 0, 0, 0.5]], "relaxed_in": "r²SCAN", "before_relaxation": {"source": "a calculated one from the Alexandria database", "space_group": "P4/mmm", "cell": {"a": 4.568, "c": 3.625}, "sites": [["Sc", "2e", 0, 0.5, 0.5], ["Ni", "1a", 0, 0, 0], ["Pt", "1c", 0.5, 0.5, 0], ["C", "1b", 0, 0, 0.5]]}}, "values": {"formation_energy_eV_per_atom": -0.756, "energy_above_hull_meV_per_atom": 73, "cohesive_energy_eV_per_atom": 5.96, "band_gap_eV": 0.0, "states_at_fermi_level_per_eV_per_atom": 0.53, "unenhanced_sommerfeld_coefficient_mJ_per_K2_per_mol_of_atoms": 1.25, "density_g_per_cm3": 7.94, "volume_Å3_per_atom": 14.89, "magnetic_order": "none", "formation_energy_with_spin_orbit_eV_per_atom": -0.739, "band_gap_with_spin_orbit_eV": 0.0, "states_at_fermi_level_with_spin_orbit_per_eV_per_atom": 0.59, "dimensions_of_bonding": 3, "is_polar": false, "nearest_neighbours_Å": {"Ni–C": 1.79, "Sc–C": 2.28, "Sc–Pt": 2.9}, "neighbours": {"Sc": "2 C at 2.28 Å (180° apart), 4 Ni at 2.90 Å, 4 Pt at 2.90 Å and 6 Sc (4 at 3.22 and 2 at 3.59 Å)", "Ni": "2 C at 1.79 Å (180° apart), 8 Sc at 2.90 Å and 4 Pt at 3.22 Å", "Pt": "8 Sc at 2.90 Å and 4 Ni at 3.22 Å", "C": "2 Ni at 1.79 Å (180° apart) and 4 Sc at 2.28 Å [CNi₂Sc₄ octahedron]"}, "shortest_distances_of_other_pairs_Å": {"Ni–Ni": 3.59, "Pt–Pt": 3.59}, "lowest_mixture_of_other_formulas": [{"formula": "Sc4Ni2C5", "space_group": "Pmm2", "share_of_atoms": 0.44, "formation_energy_eV_per_atom": -0.539, "structure_is_by_analogy": true}, {"formula": "ScPt", "space_group": "Cmcm", "share_of_atoms": 0.4, "formation_energy_eV_per_atom": -1.32, "structure_is_from": "OQMD"}, {"formula": "ScNi3", "space_group": "R-3m", "share_of_atoms": 0.16, "formation_energy_eV_per_atom": -0.401, "structure_is_by_analogy": true}], "energy_above_that_mixture_meV_per_atom": 73}, "notes_on_the_results": {"notes": ["The formation energy is relative to hcp Sc (ferromagnetic in r²SCAN, unlike the real metal; the moments lower that metal by about 40 meV per Sc atom), ferromagnetic fcc Ni, fcc Pt and graphite.", "The ScPt in the mixture lies 15 meV per atom below a measured form, which is in space group Pm-3m (COD 1523662).", "No lower state came from starting with parallel or opposed spins."]}, "run_times": {"relaxation_and_ground_state": ["The learned potential PET-OMat, first guess at the structure, which DFT may not use (5 atoms): 7 s on 4 vCPUs (Intel Xeon).", "Our DFT code, r²SCAN single point, 11 runs: from 6 s (5 atoms, 432 k-points, light settings) to 21 s (10 atoms, 216 k-points, spin-polarised, light settings) on 4 vCPUs (AMD EPYC), summing to 2.3 min.", "Our DFT code, r²SCAN relaxation, 2 runs (5 atoms, 4 steps): 11 s (448 k-points) and 16 s (1,134 k-points) on 4 vCPUs (AMD EPYC).", "Our DFT code, r²SCAN single point with band energies (5 atoms, 588 k-points, bands at 265 k-points): 13 s on 4 vCPUs (AMD EPYC).", "Our DFT code, r²SCAN single point with density of states (5 atoms, 250 k-points, 2,000-point k-mesh for the density of states): 11 s on 4 vCPUs (AMD EPYC).", "Our DFT code, r²SCAN+SOC single point with density of states (5 atoms, 250 k-points, 2,000-point k-mesh for the density of states): 12 s on 16 vCPUs (AMD EPYC).", "Together these used 16 vCPU-minutes."]}}